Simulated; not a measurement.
{"formula": "CoPO4", "space_group": "Pca2_1", "property": "effective masses", "method": {"name": "r²SCAN+U without spin–orbit coupling or phonons, as the bare bands' conductivity masses, averaged over each edge's carriers at 300 K", "program": "The DFT code and BoltzTraP2 26.3.1"}, "notes": ["A carrier's mass is the harmonic mean over directions.", "The distance to the next band is the least at one k-point, among the states within 0.1 eV of the edge.", "A density-of-states mass is that of one band with both spins which would hold as many carriers.", "The moments are held in their order, which a real crystal may have lost at 300 K. Another order, even of nearly the same energy, can halve or double a heavy mass.", "These masses can depend strongly on the U, and with the same U two codes differed by a quarter in one of our tests. Real carriers in such a crystal may hop as small polarons, which are left out.", "Coordinates of k are in the reciprocal axes of the conventional cell.", "The remaining notes are on the crystal's structure and ground state.", "In our tests on oxides, the gap in r²SCAN with a U missed measured ones by 0.5 eV on average, and was about as often too wide as too narrow.", "r²SCAN+U can choose the wrong magnetic order, or give one to a crystal that really has none."], "caution": "Some of these results are doubtful; see the notes after them.", "values": {"electron_mass_mₑ": 10, "electron_masses_by_direction_mₑ": {"along a": 6.4, "along b": 11, "along c": 23}, "electron_density_of_states_mass_mₑ": 5.1, "effective_density_of_conduction_states_at_300_K_per_cm3": 2.9e+20, "conduction_bottom_at": "zone-boundary point k = (0, 0.5, 0)", "distance_to_the_next_conduction_band_of_its_spin_eV": 0.0, "distance_to_the_conduction_bottom_of_the_other_spin_eV": 0.07, "hole_mass_mₑ": 20, "hole_masses_by_direction_mₑ": {"along a": 19, "along c": 19, "along b": 24}, "hole_density_of_states_mass_mₑ": 16, "effective_density_of_valence_states_at_300_K_per_cm3": 1.6e+21, "valence_top_at": "near k = (0.33, 0.5, 0)", "distance_to_the_next_valence_band_of_its_spin_eV": 0.0, "distance_to_the_valence_top_of_the_other_spin_eV": 0.02}, "structure": {"cell": {"a": 10.255, "b": 5.2, "c": 13.707}, "sites": [["Co", "4a", 0.0356, 0.0602, 0], ["Co", "4a", 0.2249, 0.5663, 0.2487], ["P", "4a", 0.0262, 0.4381, 0.624], ["P", "4a", 0.2151, 0.0699, 0.3769], ["O", "4a", 0.008, 0.1509, 0.6024], ["O", "4a", 0.0164, 0.4023, 0.0352], ["O", "4a", 0.0521, 0.4954, 0.2163], ["O", "4a", 0.0685, 0.0505, 0.3988], ["O", "4a", 0.1716, 0.4869, 0.6438], ["O", "4a", 0.2081, 0.9878, 0.968], ["O", "4a", 0.2565, 0.3457, 0.352], ["O", "4a", 0.2444, 0.9009, 0.2874]], "relaxed_in": "r²SCAN+U (U = 2.3 eV on Co)", "starting_structure": "a calculated one from the Materials Project"}, "ground_state": {"method": "r²SCAN+U", "program": "dft", "energy_above_hull_meV_per_atom": 71, "magnetic_order": "ferrimagnetic"}, "notes_on_the_results": {"notes": ["The gap of these bands, 1.63 eV, is well under HSE06's, 3.03, but HSE06 can overstate the gaps of such compounds, so either may be the nearer.", "The remaining notes are on the crystal's structure and ground state.", "Another structure of this formula, one from the Materials Project in space group Cmcm, lies 56 meV per atom below the crystal.", "Another structure of this formula, one from the Materials Project in space group Pnma, lies 49 meV per atom below the crystal.", "Its opposed Co moments are equal, as in an antiferromagnet, and it counts as ferrimagnetic only because no symmetry relates their sites."], "on_the_method": {"known_error": "We have no test on magnets or on bands as narrow as its electrons' and holes', whose masses depend strongly on the functional and the U, and whose real carriers often hop as small polarons."}}, "run_times": {"this_property": ["r²SCAN+U single point with band energies, 8 runs (48 atoms, 72 k-points, spin-polarised): from 71 s (bands at 1 k-point) to 10 min (bands at 160 k-points) on 16 vCPUs (Intel Xeon), summing to 50 min.", "BoltzTraP2, band interpolation and Boltzmann transport (48 atoms, 36 bands, 192 irreducible k-points): 4 s on 4 vCPUs (AMD EPYC).", "Together these used 13 vCPU-hours."]}}